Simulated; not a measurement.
{"subject": "A step of wet etching: the Si–H bond of Si(SiH₃)₃–H, attacked in water by HF with HCl, with 3 further water molecules", "context": "The cluster is a free molecule that stands for one site of silicon, with no lattice to hold it. The etchant is met in HF–HCl cleans. Clusters and etchants are crossed systematically, so this needn't be a workable etch, and one step's rate isn't a film's etch rate.", "cluster_smiles": "[SiH3][Si:1]([SiH3])([SiH3])[H:2]", "etchant_smiles": "[FH:3].Cl", "numbered_atoms": "1 is the centre, 2 leaves it, and 3 or an atom like it attacks. Protons on N, O, S and halogens are free to move, so the names are of the starting forms.", "total_charge": 0, "method": {"search": "A learned potential (OrbMol-v2), with a correction for the solvent that we fitted to DFT, searched at random for the complexes, intermediates and saddles, with protons passing directly or by way of the other molecules. It kept only paths on which the named etchant breaks the named bond, though a water may bind the centre too, and which leave the cluster's other bonds whole. So an attack by another of the molecules, on another bond or on a capping group may be faster. Most of that search ran on a quicker network that we taught to copy the potential, which then refined the lowest. All structures are closed shells, so no path by way of radicals, or of the solid's own electrons and holes, was searched.", "structures_and_vibrations": "B3LYP-D4 in PySCF, in a C-PCM continuum of water with SMD's radii (but at least 2 Å for metals), then converged the lowest candidates, followed each saddle downhill to both its ends by relaxations in short steps, and gave the vibrations, by differences of its forces. Its basis is def2-SVP on H to F, and def2-TZVP on heavier atoms without the main groups' f functions, with diffuse functions on N, chalcogens and halogens. Every structure, vibration and energy here is from DFT or beyond. ", "energies": "Final energies are single points by PySCF, in the def2-TZVPD basis with density fitting, in SMD's continuum of water at 25 °C, with SMD18's radii for Br and I and at least 2 Å for each metal. Elements past Kr have def2's scalar-relativistic core potentials, and there is no other relativity, no spin–orbit coupling and no counterpoise correction. The second continuum is C-PCM, with 1.2 times the van der Waals radii (1.32 Å for H, and at least 2.4 Å for metals) and no surface tensions. The values in a vacuum are on the same structures. There most ions with two or more negative charges don't bind their last electrons, which only the basis holds in. CCSD(T) is a composite estimate of its basis limit in a vacuum, with ωB97M-V's solvation energy added: Hartree–Fock in quadruple zeta, MP2's correlation extrapolated from triple and quadruple zeta (both by PySCF), and Psi4's DLPNO-CCSD(T) less its local MP2 in triple zeta, with its normal cut-offs, but for a tight one on pairs and looser ones on triples. The bases are jun-cc-pV(n+d)Z for H, B to F and Al to Cl, cc-pwCVnZ for the d block, and aug-cc-pwCVnZ less its highest diffuse shell for the heavier p block, with core potentials from Cu on. The d block's outer cores and the heavier p block's d shells are correlated, and other cores are frozen. On 14 small reactions of ours, the local approximation was 0.014 eV (0.6% of their mean size) from canonical CCSD(T) on average, and at most 0.04 eV (3%), and bound every complex a little too weakly.", "charges_and_bond_orders": "Charges, Wiberg's bond orders (both in intrinsic atomic orbitals) and frontier levels are ωB97M-V's in SMD. Atoms are numbered by their lines in that point's own structure, and angles are in degrees.", "free_energies": "A free energy adds to each method's energy the zero-point and thermal terms of a rigid rotor and harmonic oscillator, with Grimme's free-rotor entropy for soft modes, at 1 mol/L. Each state is the lowest arrangement that was found for it, with no symmetry number or entropy of conformers, so values are for one bond. Changes of conformer and of hydrogen bonds, the moves of protons away from an intermediate's centre or within the reactants' and products' complexes, and a metal's uptake of water are all taken to be fast.", "barriers_and_rates": "The barrier is the largest rise in free energy along the path, from the separate reactants, their complex, or any intermediate that is reached before that rise's top. B3LYP-D4, with estimated thermal terms, judges which minima off the path are so reached. But where such a minimum seemed deep enough to raise the barrier, and its way in lay within about 30 kJ/mol of that top, ωB97M-V at 25 °C settles it for all methods. Every method's barrier is along the path that is lowest by ωB97M-V, which needn't be its own lowest. Rates are Eyring's, with no tunnelling or recrossing. The continuum is that of pure water at 25 °C at every temperature, which is a rough stand-in for a hot or concentrated bath, and its own entropy is counted in the energy. Bringing molecules together costs a gas's entropy here, so a barrier from the separate reactants probably grows too fast with temperature, by roughly 15 kJ/mol in 100 K, and these rates give no reliable activation energy."}, "known_errors": "These calculations missed their check against measurements, in every method. On 31 measured rates of molecules in water, ωB97M-V's barriers are 13 kJ/mol (17%) off on average, which is over a hundredfold in rate. It orders 49 of 53 clearly different pairs of molecules' rates rightly, but its differences are about as far off as the measured ones are large. Against 19 etch rates of Si, Ge and their compounds, each taken as one site's barrier, it's 27 kJ/mol (30%) off, and orders only 16 of 21 clear pairs rightly, so it doesn't predict selectivities. Its 22 activation energies are 30 kJ/mol (51%) too low on average. No molecule tested an oxidation, fluoride's attack on Si, or any bond of Si or Ge but Si–O, and nothing tested HfO₂, ZrO₂, a low-k film or any III–V compound but AlN. For Si–Si and Si–H bonds, ωB97M-V's barriers are 4 kJ/mol (5%) off on average against five etch rates of silicon, in baths with no oxidant. In our own tests, three new searches in place of the one, with an earlier and less thorough way of following them up, moved 102 barriers by 4 kJ/mol (6%) on average, 13 of them by over 10, and by at most 26. Converging and vibrating the structures again in a triple-zeta basis on every atom moved 21 smaller cases' barriers by 1.2 kJ/mol (1.4%) on average, and by at most 4. The forces leave out the grid's response. Adding it, on a finer grid, moved 34 structures' free energies by 0.3 kJ/mol on average (0.4% of a typical barrier), and by at most 3.", "separate_reactants": {"about": "The zero of every level is the cluster alone at 1 mol/L, and the etchant together with its waters at 1 mol/L, each in the continuum. That leaves out the coming together of Cl⁻, H₃O⁺ and HF from a dilute bath, whose free energy is +45 kJ/mol by ωB97M-V at 1 mol/L, from three waters round each.", "cluster": {"centre": "Si2", "centre's_charge": -0.0, "centre's_neighbours": [{"atoms": "Si2–H8", "group": "H, which leaves", "length_ang": 1.491, "bond_order": 0.96, "charge": -0.09}, {"atoms": "Si2–Si1", "group": "SiH₃", "length_ang": 2.346, "bond_order": 1.0, "charge": 0.41, "angle_from_the_leaving_atom": 109}, {"atoms": "Si2–Si3", "group": "SiH₃", "length_ang": 2.346, "bond_order": 1.0, "charge": 0.41, "angle_from_the_leaving_atom": 109}, {"atoms": "Si2–Si4", "group": "SiH₃", "length_ang": 2.346, "bond_order": 1.0, "charge": 0.41, "angle_from_the_leaving_atom": 109}], "highest_filled_eV": -9.767, "lowest_empty_eV": 1.078}, "etchant_with_its_waters": {"molecules": "Cl⁻ + HF + H₃O⁺ + 2 H₂O", "highest_filled_eV": -9.801, "imaginary_modes_counted_as_real_per_cm": ["38i"]}}, "mechanism": "direct: no adduct of the new group was found to lie on the path", "lowest_path_found": [{"point": "the reactants' complex", "molecules": "Si₄H₁₀ + HF + Cl⁻ + H₃O⁺ + 2 H₂O", "free_energy_at_25_C_kJ_per_mol": {"ωB97M-V": 28.6, "PBE0-D3(BJ)": 28.4, "r²SCAN-D4": 29.4, "LC-ωPBE-D3(BJ)": 26.9, "CCSD(T)": 32.1, "ωB97M-V in C-PCM": 36.5}, "energy_without_thermal_terms_by_ωB97M-V_kJ_per_mol": -23.0, "centre": "Si2", "centre's_charge": -0.0, "centre's_neighbours": [{"atoms": "Si2–H5", "group": "H, which leaves", "length_ang": 1.484, "bond_order": 0.96, "charge": -0.09}, {"atoms": "Si2–Si1", "group": "SiH₃", "length_ang": 2.347, "bond_order": 1.0, "charge": 0.4, "angle_from_the_leaving_atom": 110}, {"atoms": "Si2–Si3", "group": "SiH₃", "length_ang": 2.345, "bond_order": 1.0, "charge": 0.41, "angle_from_the_leaving_atom": 110}, {"atoms": "Si2–Si4", "group": "SiH₃", "length_ang": 2.346, "bond_order": 1.0, "charge": 0.41, "angle_from_the_leaving_atom": 109}]}, {"point": "saddle 1", "what": "Between the two ends of its descents, Si2–F6 forms, Si2–H5 breaks, H20 moves from F6 to O9 and H21 moves from Cl7 to H5.", "unstable_mode_per_cm": "126i", "that_mode_mostly_changes": ["Si2–F6", "F6–H20"], "free_energy_at_25_C_kJ_per_mol": {"ωB97M-V": 97.9, "PBE0-D3(BJ)": 102.9, "r²SCAN-D4": 101.4, "LC-ωPBE-D3(BJ)": 99.7, "CCSD(T)": 102.8, "ωB97M-V in C-PCM": 107.8}, "energy_without_thermal_terms_by_ωB97M-V_kJ_per_mol": 55.3, "centre": "Si2", "centre's_charge": 0.18, "centre's_neighbours": [{"atoms": "Si2–H5", "group": "H, which leaves", "length_ang": 1.574, "bond_order": 0.7, "charge": -0.24}, {"atoms": "Si2–Si1", "group": "SiH₃", "length_ang": 2.338, "bond_order": 0.98, "charge": 0.41, "angle_from_the_leaving_atom": 91}, {"atoms": "Si2–Si3", "group": "SiH₃", "length_ang": 2.342, "bond_order": 0.98, "charge": 0.41, "angle_from_the_leaving_atom": 93}, {"atoms": "Si2–Si4", "group": "SiH₃", "length_ang": 2.339, "bond_order": 0.99, "charge": 0.41, "angle_from_the_leaving_atom": 93}, {"atoms": "Si2–F6", "group": "F", "length_ang": 2.145, "bond_order": 0.17, "charge": -0.66, "hydrogen_bonds_accepted": 1, "angle_from_the_leaving_atom": 179}], "other_changing_bonds": [{"atoms": "H5–H21", "length_ang": 1.348, "bond_order": 0.1}, {"atoms": "F6–H20", "length_ang": 1.335, "bond_order": 0.25}, {"atoms": "O9–H20", "length_ang": 1.069, "bond_order": 0.58}], "other_imaginary_modes_counted_as_real_per_cm": ["16i"]}, {"point": "the products' complex", "molecules": "Si₄H₉F + Cl⁻ + H₃O⁺ + H₂ + 2 H₂O", "free_energy_at_25_C_kJ_per_mol": {"ωB97M-V": -42.7, "PBE0-D3(BJ)": -21.5, "r²SCAN-D4": -28.9, "LC-ωPBE-D3(BJ)": -32.7, "CCSD(T)": -37.4, "ωB97M-V in C-PCM": -37.0}, "energy_without_thermal_terms_by_ωB97M-V_kJ_per_mol": -84.3, "centre": "Si2", "centre's_charge": 0.52, "centre's_neighbours": [{"atoms": "Si2–H5", "group": "H₂, which leaves", "length_ang": 3.634, "bond_order": 0, "charge": 0.0}, {"atoms": "Si2–Si1", "group": "SiH₃", "length_ang": 2.35, "bond_order": 0.97, "charge": 0.39}, {"atoms": "Si2–Si3", "group": "SiH₃", "length_ang": 2.349, "bond_order": 0.97, "charge": 0.38}, {"atoms": "Si2–Si4", "group": "SiH₃", "length_ang": 2.35, "bond_order": 0.97, "charge": 0.38}, {"atoms": "Si2–F6", "group": "F", "length_ang": 1.679, "bond_order": 0.53, "charge": -0.62, "hydrogen_bonds_accepted": 0}]}], "barrier": {"at_25_C_kJ_per_mol": {"ωB97M-V": 97.9, "PBE0-D3(BJ)": 102.9, "r²SCAN-D4": 101.4, "LC-ωPBE-D3(BJ)": 99.7, "CCSD(T)": 102.8, "ωB97M-V in C-PCM": 107.8}, "range_over_the_methods_kJ_per_mol": 9.9, "that_range_as_percent_of_ωB97M-V's_barrier": 10, "by_ωB97M-V_it_runs": "from the separate reactants to saddle 1", "its_parts_by_ωB97M-V_kJ_per_mol": {"energy_in_a_vacuum": 43.4, "the_continuum": 11.9, "zero_point_energy": -2.8, "thermal_enthalpy": 6.2, "minus_T_times_entropy": 39.2}, "the_same_rise_by_the_structures'_B3LYP-D4_kJ_per_mol": 107.6}, "rates": [{"celsius": 25, "barrier_by_ωB97M-V_kJ_per_mol": 97.9, "log10_of_the_rate_per_second_with_1_mol_per_L_of_etchant_with_its_parts_together": {"ωB97M-V": -4.4, "PBE0-D3(BJ)": -5.2, "r²SCAN-D4": -5.0, "LC-ωPBE-D3(BJ)": -4.7, "CCSD(T)": -5.2, "ωB97M-V in C-PCM": -6.1}}, {"celsius": 80, "barrier_by_ωB97M-V_kJ_per_mol": 105.9, "log10_of_the_rate_per_second_with_1_mol_per_L_of_etchant_with_its_parts_together": {"ωB97M-V": -2.8, "PBE0-D3(BJ)": -3.5, "r²SCAN-D4": -3.3, "LC-ωPBE-D3(BJ)": -3.1, "CCSD(T)": -3.5, "ωB97M-V in C-PCM": -4.3}}], "net_reaction": {"about": "That bond's reaction with the neutral reagent, between separate molecules in the continuum with no explicit water, each at 1 mol/L but for water, which is pure. Against eight measured equilibria, ωB97M-V's net reactions are 28 kJ/mol (109%) too favourable for the four in which HF replaces a borate's OH, and 6 (47%) off on average for the rest. Against the NBS tables (Wagman et al., J. Phys. Chem. Ref. Data 11, Suppl. 2, 1982), ωB97M-V in SMD hydrates a lone HF 14 kJ/mol (43%) too weakly, and a water 4 kJ/mol (16%) too strongly, which by itself makes the side with HF too high.", "smiles": "F + [SiH3][SiH]([SiH3])[SiH3] >> F[Si]([SiH3])([SiH3])[SiH3] + [H][H]", "free_energy_at_25_C_kJ_per_mol": {"ωB97M-V": -65.8, "PBE0-D3(BJ)": -56.1, "r²SCAN-D4": -70.6, "LC-ωPBE-D3(BJ)": -60.0, "CCSD(T)": -62.2, "ωB97M-V in C-PCM": -70.2}, "energy_without_thermal_terms_by_ωB97M-V_kJ_per_mol": -60.6}, "starts_in_the_search": 9920, "series": ["Si–H, with H or SiH₃ on the centre, in which what changes is the number of SiH₃ groups on the centre", "Si–H, with OH or SiH₃ on the centre, in which what changes is the number of SiH₃ groups on the centre", "Si–H, with F or SiH₃ on the centre, in which what changes is the number of SiH₃ groups on the centre", "Si–H, with SiH₃ or GeH₃ on the centre, in which what changes is the number of GeH₃ groups on the centre", "M–H with three M′H₃ groups, in which what changes is the elements M and M′", "Si–H, with SiH₃ or OSiH₃ on the centre, in which what changes is the number of OSiH₃ groups on the centre", "Si(SiH₃)₃–H with each etchant"], "structures_ang": {"the separate cluster": ["Si -0.854 -2.035 -0.219", "Si -0.554 0.232 0.304", "Si -0.176 1.452 -1.663", "Si 1.281 0.477 1.745", "H 0.366 -2.557 -0.890", "H -1.093 -2.835 1.012", "H -2.010 -2.222 -1.136", "H -1.780 0.748 0.977", "H 1.048 0.942 -2.337", "H 0.017 2.896 -1.365", "H -1.322 1.314 -2.602", "H 1.491 1.907 2.096", "H 1.077 -0.292 3.001", "H 2.510 -0.028 1.078"], "the reactants' complex": ["Si -2.568 -0.230 0.277", "Si -0.469 -1.268 0.127", "Si -0.126 -2.024 -2.066", "Si -0.407 -3.088 1.606", "H 0.591 -0.300 0.508", "F -0.722 2.924 0.134", "Cl 2.584 0.839 -1.953", "O -0.144 2.117 -2.004", "O 0.778 2.148 2.008", "O 2.901 1.409 1.021", "H -2.782 0.722 -0.845", "H -3.636 -1.264 0.212", "H -2.711 0.506 1.561", "H -0.327 -0.930 -3.051", "H -1.122 -3.092 -2.359", "H 1.231 -2.600 -2.244", "H -1.459 -4.073 1.239", "H 0.912 -3.774 1.556", "H -0.650 -2.647 3.006", "H 0.152 2.441 1.264", "H 0.752 1.659 -1.991", "H -0.458 2.530 -0.854", "H -0.786 1.452 -2.306", "H 0.367 1.386 2.453", "H 1.722 1.817 1.560", "H 3.573 2.106 1.101", "H 2.806 1.230 0.041"], "saddle 1": ["Si 0.061 -1.496 -2.004", "Si -0.441 -1.216 0.262", "Si 0.952 0.045 1.659", "Si -2.497 -1.967 1.088", "H 0.299 -2.559 0.618", "F -1.416 0.621 -0.261", "Cl 0.219 -5.081 1.577", "O 0.289 4.100 0.841", "O -0.165 2.474 -1.145", "O 2.196 1.679 -1.912", "H -0.542 -2.772 -2.484", "H -0.410 -0.406 -2.897", "H 1.536 -1.620 -2.177", "H 2.215 0.391 0.946", "H 0.340 1.318 2.125", "H 1.328 -0.747 2.863", "H -2.353 -2.346 2.522", "H -3.601 -0.978 0.988", "H -2.913 -3.195 0.353", "H -0.723 1.647 -0.761", "H 0.251 -3.819 1.096", "H 0.234 3.594 1.669", "H -0.374 4.804 0.933", "H -0.004 3.121 -0.381", "H 0.741 2.139 -1.452", "H 2.203 1.234 -2.775", "H 2.576 1.034 -1.293"], "the products' complex": ["Si 1.162 -0.813 3.256", "Si 1.783 -0.306 1.046", "Si 0.667 -1.577 -0.585", "Si 1.930 1.992 0.579", "H 2.738 0.474 -2.372", "F 3.372 -0.837 0.945", "Cl -1.068 0.667 1.275", "O -1.619 1.790 -1.575", "O -3.209 -1.219 0.003", "O -2.934 -0.225 -2.288", "H 0.022 -1.764 3.310", "H 2.316 -1.464 3.946", "H 0.815 0.405 4.031", "H -0.392 -2.430 0.012", "H 1.650 -2.484 -1.246", "H 0.065 -0.728 -1.642", "H 3.359 2.348 0.335", "H 1.454 2.822 1.715", "H 1.167 2.359 -0.641", "H -2.567 -0.674 0.525", "H 3.354 0.149 -2.063", "H -1.378 1.528 -0.651", "H -0.769 1.900 -2.033", "H -3.091 -0.691 -1.358", "H -4.082 -1.027 0.381", "H -2.393 -0.824 -2.833", "H -2.353 0.629 -2.073"]}, "run_times": ["search by a learned potential (OrbMol-v2) plus a model of solvation (27 atoms): 612 s on 32 vCPUs (AMD EPYC).", "convergence of saddles, with the descents to their ends, by B3LYP-D4 in C-PCM water, in PySCF, 3 runs (27 atoms): 692 to 2,015 s each on 8 vCPUs (AMD EPYC).", "relaxation of the lowest candidates by B3LYP-D4 in C-PCM water, in PySCF, 2 runs (27 atoms): 548 to 578 s each on 8 vCPUs (AMD EPYC, Intel Xeon).", "vibrations by B3LYP-D4 in C-PCM water, in PySCF, 5 runs (14 to 27 atoms): 98 to 819 s each on 16 vCPUs (AMD EPYC, Intel Xeon).", "search by a learned potential (OrbMol-v2) plus a model of solvation, 3 runs (13 to 14 atoms): 19 to 255 s each on 16 vCPUs (AMD EPYC, Intel Xeon).", "relaxation of the lowest candidates by B3LYP-D4 in C-PCM water, in PySCF, 5 runs (2 to 14 atoms): 12 to 258 s each on 4 vCPUs (AMD EPYC).", "vibrations by B3LYP-D4 in C-PCM water, in PySCF, 3 runs (2 to 13 atoms): 4 to 166 s each on 4 vCPUs (AMD EPYC).", "search by a learned potential (OrbMol-v2) plus a model of solvation, 2 runs (2 atoms): 11 to 13 s each on 4 vCPUs (AMD EPYC).", "def2-TZVPD single points in PySCF, in four functionals in SMD water, and in ωB97M-V also in C-PCM and a vacuum, 8 runs (2 to 27 atoms): 5 to 841 s each on 4 vCPUs (AMD EPYC)."]}